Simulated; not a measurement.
{"formula": "Cs4Sr3Br10", "space_group": "I4/mmm", "property": "electric field gradients and quadrupole couplings", "method": {"name": "r²SCAN+rVV10", "program": "dft", "known_error": "In our tests on 74 crystals, 83 quadrupole couplings of various elements lay typically 10% from the measured ones, and within 25% four times in five, though small ones can be far off."}, "notes": ["The gradients are for atoms at rest. Vzz is the tensor's principal value of largest size. A coupling is the size of eQVzz/h, for the isotope's tabulated quadrupole moment Q (Stone, IAEA, INDC(NDS)-0833, 2021). A site's number counts its element's sites in the structure's order.", "The remaining notes are on the crystal's structure and ground state.", "The gap of a halide in r²SCAN+rVV10 is typically 25 to 35% too narrow, by our tests."], "structure": {"cell": {"a": 5.893, "c": 41.356}, "sites": [["Cs", "4e", 0, 0, 0.3002], ["Cs", "4e", 0, 0, 0.4309], ["Sr", "2a", 0, 0, 0], ["Sr", "4e", 0, 0, 0.1439], ["Br", "4c", 0, 0.5, 0], ["Br", "4e", 0, 0, 0.0715], ["Br", "4e", 0, 0, 0.2153], ["Br", "8g", 0, 0.5, 0.1392]], "relaxed_in": "r²SCAN+rVV10", "starting_structure": "a calculated one from the Alexandria database"}, "values": {"sites": {"Cs1": {"Vzz_1e21_V_per_m2": -4.07, "asymmetry": 0.0, "isotope": "133Cs", "quadrupole_coupling_size_MHz": 0.338, "highest_NQR_line_MHz": 0.072}, "Cs2": {"Vzz_1e21_V_per_m2": 0.6, "asymmetry": 0.0, "isotope": "133Cs", "quadrupole_coupling_size_MHz": 0.05, "highest_NQR_line_MHz": 0.011}, "Sr1": {"Vzz_1e21_V_per_m2": -0.139, "asymmetry": 0.0, "isotope": "87Sr", "quadrupole_coupling_size_MHz": 1.02, "highest_NQR_line_MHz": 0.171}, "Sr2": {"Vzz_1e21_V_per_m2": -0.99, "asymmetry": 0.0, "isotope": "87Sr", "quadrupole_coupling_size_MHz": 7.28, "highest_NQR_line_MHz": 1.21}, "Br1": {"Vzz_1e21_V_per_m2": 3.2, "asymmetry": 0.28, "Vzz_axis": "at right angles to c (towards a neighbouring Sr)", "isotope": "79Br", "quadrupole_coupling_size_MHz": 23.9, "highest_NQR_line_MHz": 12.1}, "Br2": {"Vzz_1e21_V_per_m2": 4.01, "asymmetry": 0.0, "Vzz_axis": "along c (towards a neighbouring Sr)", "isotope": "79Br", "quadrupole_coupling_size_MHz": 30.0, "highest_NQR_line_MHz": 15.0}, "Br3": {"Vzz_1e21_V_per_m2": 1.04, "asymmetry": 0.0, "Vzz_axis": "along c (towards a neighbouring Sr)", "isotope": "79Br", "quadrupole_coupling_size_MHz": 7.74, "highest_NQR_line_MHz": 3.87}, "Br4": {"Vzz_1e21_V_per_m2": 3.38, "asymmetry": 0.61, "Vzz_axis": "at right angles to c (towards a neighbouring Sr)", "isotope": "79Br", "quadrupole_coupling_size_MHz": 25.3, "highest_NQR_line_MHz": 13.4}}}, "ground_state": {"method": "r²SCAN+rVV10", "program": "dft", "energy_above_hull_meV_per_atom": 42, "magnetic_order": "none"}, "notes_on_the_results": {"notes": ["By Löwdin's projections, Br1's p orbital along the axis of Vzz holds 1.79 electrons, and the two across it 1.84 each on average; Br2's p orbital along the axis of Vzz holds 1.79 electrons, and the two across it 1.84 each on average; Br4's p orbital along the axis of Vzz holds 1.79 electrons, and the two across it 1.83 each on average. These counts move charge from anions to cations, so they compare only between sites with like neighbours, and to about 0.03 electron. In our tests an imbalance of under 0.2 electron followed the gradient poorly."]}, "run_times": {"this_property": ["r²SCAN+rVV10 single point with electric field gradients (17 atoms, 81 k-points): 14 s on 16 vCPUs (Intel Xeon).", "r²SCAN+rVV10 single point (17 atoms, 81 k-points): 17 s on 16 vCPUs (Intel Xeon).", "Together these used 8.3 vCPU-minutes."]}}